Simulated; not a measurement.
{"formula": "Li14P2O3N6", "space_group": "P-3", "property": "dielectric response", "method": {"name": "r²SCAN perturbation theory, at 0 K", "program": "dft", "known_error": "In our tests against measurements, in r²SCAN, electronic permittivities of main-group and closed-shell compounds were typically 4% too high (65 crystals), and static ones under 20 were 4% off (85, mostly measured at room temperature)."}, "notes": ["The indices and the reflectance, at normal incidence, hold well below the gap and above the vibrations, and the polarisability is by Clausius and Mossotti's relation. A single permittivity is a mean over directions, and the single index and the reflectance follow from the mean electronic permittivity. The principal indices are listed lowest first, and the birefringence is their spread.", "Tensors have x along a and y in the plane of a and b, and a Born tensor is that of the atom at its site's listed position, with a row for each direction of the field. An element's sites are numbered in the structure's order.", "The listed frequencies are harmonic, at Γ and transverse, with each degenerate set given once. Stability away from Γ wasn't calculated.", "The remaining notes are on the crystal's structure and ground state.", "The gap in r²SCAN is typically 20 to 30% too narrow, by our tests."], "values": {"static_permittivity": 8.33, "electronic_permittivity": 3.46, "ionic_permittivity": 4.87, "refractive_index": 1.86, "principal_refractive_indices": [1.797, 1.89, 1.89], "birefringence": 0.094, "reflectance_below_the_gap": 0.09, "electronic_polarisability_Å3_per_formula_unit": 23.5, "static_permittivity_tensor": [[8.66, 0, 0], [0, 8.66, 0], [0, 0, 7.67]], "electronic_permittivity_tensor": [[3.57, 0, 0], [0, 3.57, 0], [0, 0, 3.23]], "born_charges_e": [{"site": "Li1", "mean": 0.89, "tensor": [[0.92, -0.1, 0], [0.1, 0.92, 0], [0, 0, 0.84]]}, {"site": "Li2", "mean": 0.97, "tensor": [[1.03, 0, -0.11], [-0.02, 0.9, -0.03], [-0.19, -0.11, 0.97]]}, {"site": "Li3", "mean": 0.93, "tensor": [[0.85, 0.24, 0.16], [0.2, 1.06, -0.03], [0.1, -0.01, 0.88]]}, {"site": "P", "mean": 3.05, "tensor": [[3.23, -0.13, 0], [0.13, 3.23, 0], [0, 0, 2.68]]}, {"site": "O1", "mean": -1.86, "tensor": [[-1.83, 0.04, 0], [-0.04, -1.83, 0], [0, 0, -1.93]]}, {"site": "O2", "mean": -2.02, "tensor": [[-1.56, 0, 0], [0, -1.56, 0], [0, 0, -2.94]]}, {"site": "N", "mean": -2.23, "tensor": [[-3.03, 0.11, -0.25], [0.04, -1.92, -0.02], [-0.27, -0.04, -1.72]]}], "infrared_active_frequencies_cm-1": [220, 265, 293, 321, 330, 366, 377, 393, 396, 409, 413, 430, 460, 527, 529, 554, 568, 584, 591, 632, 642, 667, 929, 965], "permittivity_that_each_adds": [0.36, 0.03, 0.17, 0.38, 0.01, 0.05, 0.15, 0.15, 0.75, 0.38, 0.01, 0.54, 0.07, 0.02, 0.65, 0.24, 0.09, 0.2, 0.08, 0.02, 0.02, 0.09, 0.02, 0.38], "other_optical_frequencies_cm-1": [195, 245, 282, 308, 314, 324, 345, 371, 403, 441, 449, 481, 489, 521, 524, 550, 556, 568, 612, 624, 674, 729, 935, 956], "highest_polar_longitudinal_frequency_cm-1": 1063}, "structure": {"cell": {"a": 5.633, "c": 7.966}, "sites": [["Li", "2c", 0, 0, 0.2503], ["Li", "6g", 0.0452, 0.3526, 0.0893], ["Li", "6g", 0.0809, 0.7035, 0.4087], ["P", "2d", "1/3", "2/3", 0.7274], ["O", "1a", 0, 0, 0], ["O", "2d", "1/3", "2/3", 0.9472], ["N", "6g", 0.0698, 0.694, 0.6748]], "relaxed_in": "r²SCAN", "starting_structure": "a calculated one from the Materials Project"}, "ground_state": {"method": "r²SCAN", "program": "dft", "energy_above_hull_meV_per_atom": 0, "magnetic_order": "none"}, "notes_on_the_results": {"notes": ["Of the 4.87 that the ions add to the mean permittivity, 0.75 comes from the vibration at 396 cm⁻¹ (kinetic energy 65% Li and 25% O), 0.65 from that at 529 cm⁻¹ (63% Li and 33% N) and 0.54 from that at 430 cm⁻¹ (52% Li and 40% O). The lowest vibration that adds 0.1 or more is at 220 cm⁻¹ (64% Li, 17% N and 16% O), and adds 0.36. The polar vibrations' mean frequency, weighted by what each adds and taken over inverse squares, is 394 cm⁻¹.", "The lowest optical vibration's kinetic energy is 46% N, 31% P and 21% Li, and the highest one's 61% N and 37% P.", "The structure's symmetry forbids piezoelectricity."]}, "run_times": {"this_property": ["r²SCAN DFPT Γ-point phonons, permittivity and Born charges with their ground state (25 atoms, 48 k-points, further k-points of its own for the field's response): 42 s on 16 vCPUs (Intel Xeon)."]}}